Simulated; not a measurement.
{"property": "core-level binding energies and their shifts (XPS)", "surface": "hydroxylated monoclinic HfO₂(001), with 7.6 bridging OH per nm²", "species": "ZrCp(NMe2)3 ((cyclopentadienyl)tris(dimethylamido)zirconium), after a reaction on the surface. It has become C11H24N3Zr (with H from the slab, bonded to the surface's Hf and O). Within the adsorbate 3 Zr–C bonds opened. Within the slab 1 O–H bond opened.", "structure_from": "r²SCAN+rVV10 in our DFT code relaxed it, after a search with a learned potential. That search was for the whole adsorbate and met this product on the way, so other products may lie lower, and the barrier to it wasn't calculated. In that functional it lies at -2.04 eV from the clean slab and the free adsorbate.", "series": ["Core levels of the products of the adsorption of compounds of Zr on hydroxylated monoclinic HfO₂(001), with 7.6 bridging OH per nm², changing the ligands", "Core levels of the products of the adsorption of ZrCp(NMe2)3 on hydroxylated HfO₂, changing its form and face", "Core levels of the products of the adsorption of ZrCp(NMe2)3 on monoclinic HfO₂(001), changing how the surface is ended"], "slab": "The slab was cut from the bulk crystal, with 4 trilayers, of which the lowest is held. Water was split on it, at places that were sought with the learned potential PET-MAD and ranked in r²SCAN+rVV10. Its back has the same ending, which is held too. Here its cell has 39 H, 72 O, 32 Hf, Zr, 11 C and 3 N in all, on 1.06 nm², which makes 0.95 of the added species per nm².", "definition": "A binding energy is the energy that takes one electron out of that atom's core shell, with the other electrons relaxed and the nuclei held, as in the main line of an X-ray photoelectron spectrum (XPS). It counts from the clean face's vacuum level, with the substrate's own lines held where they are on the clean face, as spectra are aligned in practice. A measured spectrum counts from the sample's Fermi level, and so lies several eV lower, so it's the distances between the lines here, the substrate's included, that compare with one. A shift is this line less the other, so that a positive one is a higher binding energy. Its initial-state part is the change in the depth of the shell's Kohn–Sham level without a hole, and its final-state part is the rest, which is negative where the hole is better screened. Satellites, multiplets and vibrations are left out.", "method": "Plane-wave PAW DFT in VASP 6.6.1, in r²SCAN, HSE06 and PBEsol, all on that one structure, with a cutoff of 450 eV, real-space projectors, Gaussian smearing of 0.05 eV, the Γ point, and the Coulomb kernel cut off across the vacuum. The PAW files are H, O, Hf_sv_GW, Zr_sv, C and N_GW. Each energy is the difference of two self-consistent total energies, with and without the hole (ΔSCF). The hole is spherical and has no spin, and the rest of the core is frozen. The runs have no spin. The electron leaves the slab. Our own classical correction turns the thin slab, with a hole in every cell, into a thick solid with one hole. It treats the hole as a charge in a layered dielectric (after Komsa and Pasquarello, Phys. Rev. Lett. 110, 095505, 2013), whose permittivity is the slab's own answer to a field in r²SCAN. With a hole the bands' fillings are held, with few or no empty bands, so VASP's warnings of too few bands and of their order are expected. The energy is minimised until a step gains under 3 meV, or for at most 16 steps (twice, if those still gain over 30), in PBEsol from the ground state's orbitals, and then in each other functional from the last one's. That aims at the state which grows out of the ground state, though where the hole pulls an empty level down, electrons can drift into it. Charges are Bader's, from critic2, and count the hole's own. They're only a rough guide to a shift, since a hole makes its atom's basin swell, and the border between two atoms of one element moves easily. So a species' gain of Bader electrons overstates what the hole draws from the slab, most of all where its atom is bonded to the surface. A bond here is a distance within about 0.4 Å of the sum of two covalent radii.", "scale": "The calculation gives only differences, so each functional is made to match one measured line of each element, which no shift depends on: Zr 3d5/2 at 178.8 eV from the Fermi level in zirconium (as given by the X-Ray Data Booklet), with HSE06 made to match r²SCAN on ZrCl4 gas instead; N 1s at 405.52 eV in NH3 gas (as given by Jana and Herbert, 2023); C 1s at 290.84 eV in CH4 gas (as given by Wang and Chong, 2025); Hf 4f7/2 at 14.2 eV from the Fermi level in hafnium (as given by the X-Ray Data Booklet), with HSE06 made to match r²SCAN on HfCl4 gas instead; O 1s at 539.9 eV in H2O gas (as given by Ozaki et al., 2016). ", "known_errors": "Our lab check was on OH, water and small molecules on oxides, half of them on TiO₂. r²SCAN missed 14 measured shifts between two lines of one element in one sample by 0.30 eV on average, or 11% of their mean size (HSE06 by 0.31 eV and PBEsol by 0.29 eV), and by 1.1 at most, and had the right sign in 14 of the 14 of 0.2 eV or more. It missed 4 distances between lines of unlike elements by 0.34 eV on average, or 0.16% (HSE06 by 0.26 eV and PBEsol by 0.53 eV), and by 0.5 at most. That met our own marks. It had no case like this one, with such a species on this sort of substrate, so these values' errors may be larger. A transition metal's own line in a compound is less sure: r²SCAN missed 6 measured shifts of Ti, Cr, Fe and Co between gases by 0.45 eV on average, or 18% (HSE06 by 0.30 eV). The scale of Zr and Hf is set in a metallic crystal, and carries over to other materials less well. On such scales r²SCAN's binding energies of gases were off from measurements by -0.1 to +0.1 eV for Sn, -1.2 to -0.3 eV for Ti, -1.1 to -0.3 eV for Cr, +0.3 to +0.4 eV for Fe and +0.2 to +0.9 eV for Co (at most 0.3%), and no other element was tested. A distance between such a line and another element's has that error too, and shifts between like compounds should be surer. On the molecules by which we chose the PAW files, r²SCAN's shifts differed on average from those of all-electron PySCF, whose whole core relaxes, by 0.05 eV for Zr (2%; 4 molecules; 0.05 eV in the final-state part alone), 0.04 eV for N (1%; 8 molecules; 0.02 eV in the final-state part alone), 0.05 eV for C (1%; 10 molecules; 0.03 eV in the final-state part alone), 0.04 eV for Hf (2%; 3 molecules; 0.25 eV in the final-state part alone) and 0.03 eV for O (2%; 8 molecules; 0.05 eV in the final-state part alone). In tests on a few insulators and semiconductors, a line moved by 0.03 eV on average and 0.16 at most with the holes twice as far apart, at the same coverage (21 holes, in PBEsol); by 0.03 eV on average and 0.10 at most with a thicker slab (9 holes, in PBEsol); by 0.01 eV on average and 0.08 at most with a finer k-mesh (15 holes, in PBEsol); by 0.03 eV on average and 0.13 at most with a cutoff of 600 eV and exact projectors (9 holes, in r²SCAN). Between our thin slabs of one compound, the distance of the substrate's own lines from each other varies by up to about 0.4 eV (0.7 in SrTiO₃). No shift of a surface species from a free molecule was checked against measurements, and such a one also has the error of the face's vacuum level. The lines are for this coverage, and include the field of the species in the other cells. In three PBEsol tests outside metals, a quarter of the coverage moved a line by 0.14 to 0.37 eV, or 14 to 27% of the species' change to the vacuum level. A line also depends on its structure: bonds 0.02 Å shorter moved one molecule's Hf 4f by 0.22 eV.", "substrate": {"about": "Its own lines are of a hole on one atom near the clean slab's middle, which is only 5 Å under its outermost atoms, moved by their initial-state shifts to the mean of that element's atoms there.", "binding_energy_eV": {"Hf 4f7/2": {"r²SCAN": 21.39, "HSE06": 21.39, "PBEsol": 21.0}, "O 1s": {"r²SCAN": 535.3, "HSE06": 535.31, "PBEsol": 535.4}}, "standard_deviation_of_those_atoms'_levels_in_r²SCAN_eV": {"Hf": 0.03, "O": 0.16}, "electronic_permittivity_in_the_slab's_middle_in_r²SCAN": 4.3, "change_of_the_vacuum_level_from_the_clean_face's_in_r²SCAN_eV": -0.77}, "lines": [{"line": "Zr 3d5/2", "atom": "Zr1", "which_is": "Zr in C11H24N3Zr, bonded to 3 N and 2 C, and to 2 O of the surface", "atoms_like_it_with_itself": 1, "bond_lengths_ang": {"N": [2.07, 2.25, 2.49], "C": [2.5, 2.63], "surface O": [2.11, 2.15]}, "height_over_the_clean_face's_outermost_heavy_atom_ang": 1.6, "binding_energy_eV": {"r²SCAN": 186.01, "HSE06": 186.04, "PBEsol": 185.66}, "shifts": [{"from": "free ZrCp(NMe2)3's Zr bonded to 3 N and 5 C", "eV": {"r²SCAN": 0.55, "HSE06": 0.64, "PBEsol": 0.48}, "initial-state_part_in_r²SCAN_eV": 1.61, "final-state_part_in_r²SCAN_eV": -1.06}], "in_r²SCAN": {"bader_charge_without_and_with_the_hole_e": [2.42, 2.3], "species'_gain_of_bader_electrons_with_the_hole": 0.33, "correction_for_the_hole's_images_already_included_eV": 3.56}}, {"line": "N 1s", "atom": "N2", "which_is": "N in C11H24N3Zr, bonded to 2 C and Zr, and to Hf of the surface", "atoms_like_it_with_itself": 1, "bond_lengths_ang": {"C": [1.47, 1.47], "Zr": [2.25], "surface Hf": [2.37]}, "height_over_the_clean_face's_outermost_heavy_atom_ang": 1.2, "binding_energy_eV": {"r²SCAN": 402.95, "HSE06": 403.05, "PBEsol": 403.09}, "shifts": [{"from": "free ZrCp(NMe2)3's N bonded to 2 C and Zr (the mean of 3 such atoms, at 402.79 eV in r²SCAN, which lie from 402.59 to 402.92)", "eV": {"r²SCAN": 0.16, "HSE06": 0.24, "PBEsol": 0.1}, "initial-state_part_in_r²SCAN_eV": 1.2, "final-state_part_in_r²SCAN_eV": -1.04}], "in_r²SCAN": {"bader_charge_without_and_with_the_hole_e": [-1.29, -1.21], "species'_gain_of_bader_electrons_with_the_hole": 0.21, "correction_for_the_hole's_images_already_included_eV": 3.49}}, {"line": "C 1s", "atom": "C3", "which_is": "C in C11H24N3Zr, bonded to 3 H, N and Zr", "atoms_like_it_with_itself": 1, "bond_lengths_ang": {"H": [1.09, 1.1, 1.11], "N": [1.47], "Zr": [2.63]}, "height_over_the_clean_face's_outermost_heavy_atom_ang": 1.5, "binding_energy_eV": {"r²SCAN": 290.2, "HSE06": 290.25, "PBEsol": 290.12}, "shifts": [{"from": "free ZrCp(NMe2)3's C bonded to 3 H and N", "eV": {"r²SCAN": -0.61, "HSE06": -0.55, "PBEsol": -0.68}, "initial-state_part_in_r²SCAN_eV": 0.76, "final-state_part_in_r²SCAN_eV": -1.37}], "in_r²SCAN": {"bader_charge_without_and_with_the_hole_e": [0.2, -0.85], "species'_gain_of_bader_electrons_with_the_hole": 0.16, "correction_for_the_hole's_images_already_included_eV": 3.49}}, {"line": "N 1s", "atom": "N4", "which_is": "N in C11H24N3Zr, bonded to H, 2 C and Zr", "atoms_like_it_with_itself": 1, "bond_lengths_ang": {"H": [1.02], "C": [1.47, 1.48], "Zr": [2.49]}, "hydrogen_bonds": ["donated to O, 2.27 Å from the H"], "height_over_the_clean_face's_outermost_heavy_atom_ang": 2.4, "binding_energy_eV": {"r²SCAN": 405.13, "HSE06": 405.23, "PBEsol": 405.14}, "shifts": [{"from": "free ZrCp(NMe2)3's N bonded to 2 C and Zr (the mean of 3 such atoms, at 402.79 eV in r²SCAN, which lie from 402.59 to 402.92)", "eV": {"r²SCAN": 2.34, "HSE06": 2.42, "PBEsol": 2.15}, "initial-state_part_in_r²SCAN_eV": 2.61, "final-state_part_in_r²SCAN_eV": -0.27}], "in_r²SCAN": {"bader_charge_without_and_with_the_hole_e": [-1.21, -1.19], "species'_gain_of_bader_electrons_with_the_hole": 0.15, "correction_for_the_hole's_images_already_included_eV": 3.61}}, {"line": "N 1s", "atom": "N5", "which_is": "N in C11H24N3Zr, bonded to 2 C and Zr", "atoms_like_it_with_itself": 1, "bond_lengths_ang": {"C": [1.44, 1.45], "Zr": [2.07]}, "height_over_the_clean_face's_outermost_heavy_atom_ang": 3.6, "binding_energy_eV": {"r²SCAN": 402.58, "HSE06": 402.64, "PBEsol": 402.76}, "shifts": [{"from": "free ZrCp(NMe2)3's N bonded to 2 C and Zr (the mean of 3 such atoms, at 402.79 eV in r²SCAN, which lie from 402.59 to 402.92)", "eV": {"r²SCAN": -0.21, "HSE06": -0.16, "PBEsol": -0.23}, "initial-state_part_in_r²SCAN_eV": 0.75, "final-state_part_in_r²SCAN_eV": -0.96}], "in_r²SCAN": {"bader_charge_without_and_with_the_hole_e": [-1.29, -1.2], "species'_gain_of_bader_electrons_with_the_hole": 0.22, "correction_for_the_hole's_images_already_included_eV": 3.7}}, {"line": "C 1s", "atom": "C6", "which_is": "C in C11H24N3Zr, bonded to H, 2 C and Zr", "atoms_like_it_with_itself": 1, "bond_lengths_ang": {"H": [1.09], "C": [1.44, 1.45], "Zr": [2.5]}, "height_over_the_clean_face's_outermost_heavy_atom_ang": 1.5, "binding_energy_eV": {"r²SCAN": 288.54, "HSE06": 288.61, "PBEsol": 288.62}, "shifts": [{"from": "free ZrCp(NMe2)3's C bonded to H, 2 C and Zr", "eV": {"r²SCAN": -1.29, "HSE06": -1.34, "PBEsol": -1.27}, "initial-state_part_in_r²SCAN_eV": -0.12, "final-state_part_in_r²SCAN_eV": -1.17}], "in_r²SCAN": {"bader_charge_without_and_with_the_hole_e": [-0.33, -1.3], "species'_gain_of_bader_electrons_with_the_hole": 0.15, "correction_for_the_hole's_images_already_included_eV": 3.53}}, {"line": "C 1s", "atom": "C7", "which_is": "C in C11H24N3Zr, bonded to 3 H and N", "atoms_like_it_with_itself": 5, "bond_lengths_ang": {"H": [1.09, 1.1, 1.1], "N": [1.44]}, "height_over_the_clean_face's_outermost_heavy_atom_ang": 4.8, "binding_energy_eV": {"r²SCAN": 290.75, "HSE06": 290.79, "PBEsol": 290.71}, "shifts": [{"from": "free ZrCp(NMe2)3's C bonded to 3 H and N", "eV": {"r²SCAN": -0.06, "HSE06": -0.01, "PBEsol": -0.09}, "initial-state_part_in_r²SCAN_eV": 0.83, "final-state_part_in_r²SCAN_eV": -0.89}], "in_r²SCAN": {"bader_charge_without_and_with_the_hole_e": [0.48, -0.73], "species'_gain_of_bader_electrons_with_the_hole": 0.19, "range_of_the_like_atoms'_initial-state_shifts_from_this_one_eV": [-0.3, 0.6], "correction_for_the_hole's_images_already_included_eV": 3.9}}, {"line": "C 1s", "atom": "C8", "which_is": "C in C11H24N3Zr, bonded to H and 2 C", "atoms_like_it_with_itself": 4, "bond_lengths_ang": {"H": [1.08], "C": [1.38, 1.45]}, "height_over_the_clean_face's_outermost_heavy_atom_ang": 1.7, "binding_energy_eV": {"r²SCAN": 288.58, "HSE06": 288.65, "PBEsol": 288.64}, "shifts": [{"from": "free ZrCp(NMe2)3's C bonded to H, 2 C and Zr", "eV": {"r²SCAN": -1.26, "HSE06": -1.29, "PBEsol": -1.26}, "initial-state_part_in_r²SCAN_eV": -0.11, "final-state_part_in_r²SCAN_eV": -1.15}], "in_r²SCAN": {"bader_charge_without_and_with_the_hole_e": [-0.11, -1.24], "species'_gain_of_bader_electrons_with_the_hole": 0.14, "range_of_the_like_atoms'_initial-state_shifts_from_this_one_eV": [-0.11, 0.09], "correction_for_the_hole's_images_already_included_eV": 3.55}}, {"line": "Hf 4f7/2", "atom": "Hf9", "which_is": "surface Hf bonded to 6 O, and to N of the species", "atoms_like_it_with_itself": 1, "bond_lengths_ang": {"O": [2.05, 2.08, 2.13, 2.16, 2.17, 2.28], "species N": [2.37]}, "height_over_the_clean_face's_outermost_heavy_atom_ang": -1.0, "binding_energy_eV": {"r²SCAN": 21.53, "HSE06": 21.56, "PBEsol": 21.12}, "shifts": [{"from": "the substrate's own line", "eV": {"r²SCAN": 0.14, "HSE06": 0.17, "PBEsol": 0.11}, "initial-state_part_in_r²SCAN_eV": 0.12, "final-state_part_in_r²SCAN_eV": 0.02}], "in_r²SCAN": {"bader_charge_without_and_with_the_hole_e": [2.65, 2.77], "correction_for_the_hole's_images_already_included_eV": 3.31}}, {"line": "O 1s", "atom": "O10", "which_is": "surface O bonded to 2 Hf, and to Zr of the species", "atoms_like_it_with_itself": 2, "bond_lengths_ang": {"Hf": [2.16, 2.16], "species Zr": [2.11]}, "height_over_the_clean_face's_outermost_heavy_atom_ang": -0.1, "binding_energy_eV": {"r²SCAN": 534.78, "HSE06": 534.8, "PBEsol": 534.92}, "shifts": [{"from": "the substrate's own line", "eV": {"r²SCAN": -0.52, "HSE06": -0.51, "PBEsol": -0.48}, "initial-state_part_in_r²SCAN_eV": -0.38, "final-state_part_in_r²SCAN_eV": -0.14}], "in_r²SCAN": {"bader_charge_without_and_with_the_hole_e": [-1.31, -0.81], "range_of_the_like_atoms'_initial-state_shifts_from_this_one_eV": [0.0, 0.26], "correction_for_the_hole's_images_already_included_eV": 3.38}}], "agreement_of_the_functionals": {"shifts_whose_sign_they_agree_on": 8, "shifts_whose_sign_they_disagree_on": 0, "other_shifts_within_0.1_eV_of_zero_in_one_or_more": 2, "their_mean_span": "0.11 eV, or 15% of the shifts' mean size"}, "clean_face's_top_atoms'_binding_energies_in_r²SCAN_eV": ["O bonded to H and 2 Hf, 0.0 Å deep: 536.45", "Hf bonded to 6 O, 1.2 Å deep: 21.38", "Hf bonded to 7 O, 1.5 Å deep: 21.54", "O bonded to 2 Hf, 0.3 Å deep: 534.67", "O bonded to 3 Hf, 1.7 Å deep: 535.20", "O bonded to 4 Hf, 2.8 Å deep: 535.68", "O bonded to H and 2 Hf, 0.7 Å deep: 536.60"], "structure": {"about": "In Å, with z along the outward normal. The atoms with lines are numbered, and the rest of the species and the slab's nearest atoms follow.", "cell_ang": [[10.179, 0.0, 0.0], [0.0, 10.368, 0.0], [0.0, 0.0, 27.0]], "atoms": ["Zr1 0.00 0.00 0.00", "N2 1.76 -1.35 -0.40", "C3 2.62 -0.21 -0.09", "N4 0.14 2.33 0.86", "N5 0.15 -0.47 2.01", "C6 -2.50 0.00 0.00", "C7 0.72 0.03 3.23", "C8 -2.94 -1.37 0.18", "Hf9 1.14 -2.08 -2.57", "O10 0.28 1.32 -1.63", "H -0.34 2.72 0.04", "C -3.25 0.78 0.95", "C -4.02 -0.08 1.72", "C -3.82 -1.40 1.25", "H -2.55 -2.24 -0.31", "H -2.37 0.44 -0.99", "H -3.25 1.86 1.01", "H -4.66 0.21 2.54", "H -4.27 -2.29 1.66", "C 2.13 -2.42 0.53", "H 2.34 0.24 0.89", "H 3.67 -0.49 0.02", "H 2.55 0.57 -0.85", "H 1.38 -3.21 0.54", "H 2.21 -2.03 1.55", "H 3.10 -2.85 0.26", "C -0.46 -1.77 2.21", "H -0.04 0.26 3.98", "H 1.41 -0.70 3.68", "H 1.30 0.94 3.04", "H 0.24 -2.47 2.70", "H -1.38 -1.71 2.80", "H -0.74 -2.23 1.25", "C 1.47 2.97 0.83", "C -0.60 2.77 2.06", "H 2.05 2.64 1.69", "H 1.39 4.06 0.87", "H 2.02 2.68 -0.07", "H 0.03 2.65 2.93", "H -0.88 3.82 1.97", "H -1.48 2.16 2.19", "H 8.63 -2.46 -1.97", "O 2.32 -0.57 -3.29", "O -0.53 -1.12 -1.77", "O 2.95 -3.17 -2.32", "H 0.82 -4.41 -1.14", "H 5.74 0.98 -0.88", "O 2.96 2.09 -2.31", "O 0.57 -3.57 -4.04", "Hf -0.99 0.43 -3.12", "Hf 1.09 2.97 -2.76", "O 0.24 -3.73 -1.49", "O -2.13 2.13 -2.35", "H 3.55 -2.52 -1.90", "O 8.04 -3.16 -2.34", "O -0.27 4.05 -1.79", "O 0.06 -1.07 -4.30", "O 4.73 -1.13 -1.89", "H -1.50 2.81 -2.01", "H 3.60 2.75 -1.95", "O 0.53 1.60 -4.16", "O -2.77 -0.57 -3.32", "O 5.39 1.43 -1.66", "Hf 4.13 0.38 -3.06", "Hf 6.18 -2.13 -2.73"]}, "run_times": ["the ground state of a slab in VASP, in PBEsol and then r²SCAN and then HSE06, with its answer to a field (158 atoms): 3,057 s on 16 vCPUs (AMD EPYC).", "a core hole of a slab in VASP, in PBEsol and then r²SCAN and then HSE06, 10 runs (158 atoms): 1,479 to 2,462 s each on 16 vCPUs (AMD EPYC, Intel Xeon)."]}